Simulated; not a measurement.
{"formula": "Cd3ZnTe4", "space_group": "P-43m", "property": "orbital make-up of the electronic states", "method": {"name": "r²SCAN+rVV10, with Löwdin's projections of the states", "program": "our DFT code", "known_error": "In our tests on 61 crystals, our DFT code and VASP agreed within 0.05 eV on a centre and 1 point on a share nine times in ten, but another choice of orbitals often changes a share by 10 to 60% of itself, and typically moves a centre by 0.1 eV, or by 0.3 for an early metal's d and 0.7 for a metal's p."}, "notes": ["Our DFT code projects the states on free atoms' orbitals, made orthogonal by Löwdin's method, and our own script averages over energy, so counts and shares are approximate.", "A shell's centre is the mean energy of the middle 80% of its filled states, over all its element's atoms, and its marks are the means around their 10% and 90% points. Its count includes its share of the bonds, so a formally empty shell has one too.", "In our tests against measurement (in arXiv:1505.05245 and arXiv:2007.11150), r²SCAN put the d states of Zn and Cd 1.6 to 3.2 eV too high.", "Energies are from the valence-band top, and states are counted down to −17 eV. A shell may have gaps between its marks, so its centre is a mean and needn't be a level. Weight in a distant band can pull a mark far out, and the centre too.", "The shares of the highest filled and the lowest empty state are means over any states that are degenerate with them. Those within 0.3 eV can differ, since a flatter band nearby can outweigh that state.", "These states are calculated without spin–orbit coupling, which would split Te 5p.", "The remaining notes are on the crystal's structure and ground state.", "The gap in r²SCAN+rVV10 is typically 20 to 30% too narrow, by our tests.", "With spin–orbit coupling a gap in r²SCAN+rVV10 is usually too narrow, so it needn't be nearer the real one than the gap without."], "caution": "Some of these results are doubtful; see the notes after them.", "values": {"filled_shells": {"Cd 4d": {"electrons_per_atom": 10.0, "centre_eV": -8.33, "lower_mark_eV": -8.5, "upper_mark_eV": -8.0}, "Zn 3d": {"electrons_per_atom": 10.0, "centre_eV": -6.76, "lower_mark_eV": -6.8, "upper_mark_eV": -6.7}, "Te 5s": {"electrons_per_atom": 1.9, "centre_eV": -10.87, "lower_mark_eV": -11.3, "upper_mark_eV": -7.5}, "Te 5p": {"electrons_per_atom": 5.1, "centre_eV": -2.09, "lower_mark_eV": -4.5, "upper_mark_eV": -0.7}}, "shares_within_0.3_eV_of_the_valence_band_top_percent": {"Te 5p": 93, "Cd 4d": 3, "Zn 3d": 1, "the rest": 3}, "shares_within_0.3_eV_of_the_conduction_band_bottom_percent": {"Te 5s": 26, "Te 5p": 9, "the rest": 65}, "shares_of_the_highest_filled_state_percent": {"Te 5p": 94, "Cd 4d": 3, "Zn 3d": 1, "the rest": 2}, "shares_of_the_lowest_empty_state_percent": {"Te 5s": 30, "the rest": 70}}, "structure": {"cell": {"a": 6.406}, "sites": [["Cd", "3c", 0, 0.5, 0.5], ["Zn", "1a", 0, 0, 0], ["Te", "4e", 0.2393, 0.2393, 0.2393]], "relaxed_in": "r²SCAN+rVV10", "starting_structure": "a calculated one from the Alexandria database"}, "ground_state": {"method": "r²SCAN+rVV10", "program": "our DFT code", "energy_above_hull_meV_per_atom": 8, "magnetic_order": "none"}, "notes_on_the_results": {"notes": ["At the conduction-band bottom the band is so light that few k-points lie near it, so the shares within 0.3 eV of it may be off by 10 points.", "The rest of the states lies in shells that aren't named, such as most elements' outer s, or in no orbital, as between the atoms. At the conduction-band bottom it is so large that the named shells are a poor description. Most metals' empty p shells aren't projected on, so their neighbours' counts and shares take in part of that weight."]}, "run_times": {"this_property": ["Our DFT code, r²SCAN+rVV10 single point with density of states (8 atoms, 4×4×4 k-mesh, 9×9×9 k-mesh for the density of states): 9 s on 16 vCPUs (AMD EPYC)."]}}